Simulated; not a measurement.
{"formula": "RbTlHgCl6", "space_group": "P312", "property": "orbital make-up of the electronic states", "method": {"name": "r²SCAN+rVV10, with Löwdin's projections of the states", "program": "our DFT code", "known_error": "In our tests on 61 crystals, our DFT code and VASP agreed within 0.05 eV on a centre and 1 point on a share nine times in ten, but another choice of orbitals often changes a share by 10 to 60% of itself, and typically moves a centre by 0.1 eV, or by 0.3 for an early metal's d and 0.7 for a metal's p."}, "notes": ["Our DFT code projects the states on free atoms' orbitals, made orthogonal by Löwdin's method, and our own script averages over energy, so counts and shares are approximate.", "A shell's centre is the mean energy of the middle 80% of its filled states, over all its element's atoms, and its marks are the means around their 10% and 90% points. Its count includes its share of the bonds, so a formally empty shell has one too.", "Energies are from the valence-band top, and states are counted down to −17 eV. A shell may have gaps between its marks, so its centre is a mean and needn't be a level. Weight in a distant band can pull a mark far out, and the centre too.", "The shares of the highest filled and the lowest empty state are means over any states that are degenerate with them. Those within 0.3 eV can differ, since a flatter band nearby can outweigh that state.", "The rest of the states lies in shells that aren't named, such as most elements' outer s, or in no orbital, as between the atoms. Most metals' empty p shells aren't projected on, so their neighbours' counts and shares take in part of that weight.", "These states are calculated without spin–orbit coupling, which would split Hg 5d, Rb 4p and Tl 6p.", "The remaining notes are on the crystal's structure and ground state.", "The gap of a halide in r²SCAN+rVV10 is typically 25 to 35% too narrow, by our tests."], "structure": {"cell": {"a": 6.834, "c": 7.016}, "sites": [["Rb", "1a", 0, 0, 0], ["Tl", "1d", "1/3", "2/3", 0.5], ["Hg", "1f", "2/3", "1/3", 0.5], ["Cl", "6l", 0.0076, 0.3773, 0.2826]], "relaxed_in": "r²SCAN+rVV10", "starting_structure": "a calculated one from the Alexandria database"}, "values": {"filled_shells": {"Rb 4p": {"electrons_per_atom": 6.0, "centre_eV": -8.51, "lower_mark_eV": -8.5, "upper_mark_eV": -8.5}, "Tl 6s": {"electrons_per_atom": 1.0, "centre_eV": -5.87, "lower_mark_eV": -13.0, "upper_mark_eV": -4.6}, "Tl 6p": {"electrons_per_atom": 1.3, "centre_eV": null, "lower_mark_eV": null, "upper_mark_eV": -2.0}, "Hg 5d": {"electrons_per_atom": 10.0, "centre_eV": -4.88, "lower_mark_eV": -5.2, "upper_mark_eV": -3.0}, "Cl 3p": {"electrons_per_atom": 5.5, "centre_eV": -1.35, "lower_mark_eV": -3.6, "upper_mark_eV": -0.4}}, "shares_within_0.3_eV_of_the_valence_band_top_percent": {"Cl 3p": 86, "Hg 5d": 12, "the rest": 1}, "shares_within_0.3_eV_of_the_conduction_band_bottom_percent": {"Cl 3p": 46, "Tl 6s": 42, "the rest": 12}, "shares_of_the_highest_filled_state_percent": {"Cl 3p": 86, "Hg 5d": 13, "the rest": 1}, "shares_of_the_lowest_empty_state_percent": {"Cl 3p": 39, "Tl 6s": 38, "the rest": 23}}, "ground_state": {"method": "r²SCAN+rVV10", "program": "our DFT code", "energy_above_hull_meV_per_atom": 31, "magnetic_order": "none"}, "notes_on_the_results": {"notes": ["Part of Tl 6p lies far down, among the s bands, which pull its lower mark down to −13.9 eV, and can pull its centre too, which comes out at −7.00 eV, so neither is given as a value.", "The highest energy at which Rb 4p holds most of the states is −8.45 eV, and the next band begins 2.90 eV above that."]}, "run_times": {"this_property": ["Our DFT code, r²SCAN+rVV10 single point with density of states (9 atoms, 100 k-points, 800-point k-mesh for the density of states): 37 s on 16 vCPUs (Intel Xeon)."]}}